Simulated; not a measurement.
{"formula": "InGaO3", "space_group": "P6_3/mmc", "property": "surface energy and band edges", "of": {"face": "(1 0 -1 1)", "termination": "half a plane of In, with 2 O at 0.70 Å beneath it as cut"}, "method": {"name": "r²SCAN on a slab, with HSE06 for the band edges that are marked so", "program": "dft", "known_error": "In our tests on ten faces, ionisation energies were on average 0.4 eV off in HSE06 and 0.8 in r²SCAN, and up to 1.1 and 1.7 too low (MgO), and seven faces' affinities 0.3 and 0.4 eV off on average, and up to 0.9 and 1.2; the surface energy is untested."}, "notes": ["The band edges are the crystal's own, and leave out the face's states in the gap.", "The cut leaves half of one plane on each side, and a face that ends in a whole plane can have very different values.", "The cut breaks 12.2 In–O (2.19 Å) and 4.9 Ga–O (1.92 Å) bonds per nm², for the two new faces together.", "The slab is bare and stoichiometric. A learned potential (PET-OMat) chose its cut and starting positions, from which r²SCAN relaxed it, with its middle held. A reconstruction may have been missed.", "The remaining notes are on the crystal's structure and ground state.", "The gap of an oxide of Zn, Cd, In or tetravalent Sn in r²SCAN is often half the real one."], "caution": "Some of these results are doubtful; see the notes after them.", "structure": {"cell": {"a": 3.321, "c": 12.046}, "sites": [["In", "2a", 0, 0, 0], ["Ga", "2c", "1/3", "2/3", 0.25], ["O", "2b", 0, 0, 0.25], ["O", "4f", "1/3", "2/3", 0.0875]], "relaxed_in": "r²SCAN", "starting_structure": "a measured one from the Crystallography Open Database", "slab": {"atoms": 120, "thickness_A": 16.8, "surface_cell": {"a": 6.64, "b": 12.5, "gamma": 82.4}}}, "values": {"surface_energy_J_per_m2": 1.47, "ionisation_energy_eV": 6.18, "electron_affinity_eV": 3.96, "ionisation_energy_hse06_eV": 6.86, "electron_affinity_hse06_eV": 3.58, "gap_at_face_eV": 1.7, "filled_surface_states_above_valence_top_eV": 0.29, "empty_surface_states_below_conduction_bottom_eV": 0.23, "tensile_surface_stress_averaged_over_directions_N_per_m": 0.9, "outer_atoms_move_out_from_slab_middle_A": {"In": -0.46}}, "ground_state": {"method": "r²SCAN", "program": "dft", "energy_above_hull_meV_per_atom": 0, "magnetic_order": "none"}, "notes_on_the_results": {"notes": ["The surface stress isn't converged with thickness: a thinner slab gives 1.4 N/m."]}, "run_times": {"this_property": ["The learned potential PET-OMat, screening and relaxations of candidate slabs, 3 runs (at most 128 atoms): from 33 s (1 face) to 5.1 min (13 faces) on 16 vCPUs (AMD EPYC), summing to 10 min.", "r²SCAN relaxation in a fixed cell, 5 runs (cell with vacuum): from 47 s (40 atoms, 10 k-points, 5 steps) to 9.3 min (120 atoms, 6 k-points, 7 steps) on 16 vCPUs (AMD EPYC), summing to 23 min.", "r²SCAN relaxation in a fixed cell (20 atoms, 15 k-points, cell with vacuum, 8 steps): 68 s on 4 vCPUs (AMD EPYC).", "r²SCAN single point, 7 runs: from 8 s (10 atoms, 126 k-points) to 41 s (40 atoms, 14 k-points, cell with vacuum) on 4 vCPUs (AMD EPYC), summing to 2.0 min.", "r²SCAN single point, 5 runs (cell with vacuum): from 29 s (80 atoms, 2 k-points) to 4.1 min (120 atoms, 8 k-points) on 16 vCPUs, summing to 8.5 min.", "r²SCAN single point with band energies, 3 runs (cell with vacuum): from 65 s (60 atoms, 14 k-points, bands at 23 k-points) to 8.7 min (120 atoms, 8 k-points, bands at 17 k-points) on 16 vCPUs, summing to 12 min.", "r²SCAN single point with band energies (10 atoms, 98 k-points, bands at 1 k-point): 3 s on 4 vCPUs (AMD EPYC).", "HSE06 single point with band energies (10 atoms, 98 k-points, bands at 2 k-points): 71 s on 16 vCPUs (AMD EPYC).", "HSE06 single point, 3 runs (cell with vacuum): from 86 s (20 atoms, 12 k-points) to 34 min (80 atoms, 2 k-points) on 16 vCPUs (AMD EPYC), summing to 39 min.", "Together these used 25 vCPU-hours.", "These runs were for 3 cuts of its faces together."]}}